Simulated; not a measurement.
{"material": "YAu on CdSe(000-1)", "family": "metallic compounds on III–V and II–VI semiconductors", "design": {"semiconductor": "CdSe", "face": "(000-1)", "contact": "YAu"}, "name": "YAu on CdSe(000-1)", "semiconductor": "CdSe", "semiconductor_face": "(000-1)", "contact": "YAu", "contact_structure": "relaxed from COD 1510318", "contact_space_group": "Pm-3m", "spin": "none, so any magnetic order is left out", "terminating_element": null, "segregated_element": null, "method": "Periodic cells of alternating semiconductor and contact, each with two interfaces and its own orientation of the contact, which takes the strain. The learned potential PET-MAD chose each cell's endings and arrangement. Our DFT code then relaxed all but the semiconductor's middle in r²SCAN (PAW, 480 eV). A barrier joins r²SCAN's Fermi level to the bulk's HSE06 band edges through the electrostatic potential in that middle, with spin–orbit coupling in the valence edge. It is the named face's, and the interface energy is the mean of that face's and the opposite one's. The interface energy is against the bulk semiconductor and the strained contact, whose strain energy is the learned potential's, at the chemical potentials given, which are in the middle of any range that is left free, and against the pure element for any added atoms. That with no reservoir has each cell at the potentials that favour it least, of those that the two crystals allow. A relaxation has settled once its forces are under 0.12 eV/Å and the next step promises under 0.03 eV, or once they are under 0.35 eV/Å and two steps have gained under 0.03 eV.", "check_against_measurements": {"summary": "This method failed its comparison with measurements on such contacts. Against 47 published barriers of cleanly laid contacts on III–V crystals, nearly all pure metals and two on an antimony-covered face, it was 0.30 eV off (root mean square), and 0.19 eV too low on average. The difference between two contacts on one crystal was 0.22 eV off, which is worse than the 0.17 eV of predicting none, though the difference between two semiconductors under one metal did beat that. These compounds, the ordered alloys and interface energies are unchecked. So these values are this method's, and aren't known to be a real contact's.", "properties": {}}, "notes": ["on this polar face the barrier is rough, as the potential's slope in the semiconductor's middle is followed in a straight line to the face", "every interface is clean and at 0 K; the search lets the outer 3 to 4 Å of each crystal mix, which for a reactive metal can take up most or all of the contact, as that may be only 11 Å thick", "the search is short and can miss the lowest arrangement, and the barriers have no image lowering or band bending", "the k-mesh is shifted to leave out the zone's centre, so states at a band's very edge aren't sampled; a negative barrier means that the Fermi level lies in the band, and its size is rough", "VASP supplied the band edges' small steps from the k-mesh to the true extrema, and the spin–orbit shift", "the search could add or remove outer atoms, so the element that meets the contact needn't be the one that usually ends this face", "the comparison with measurements above has no II–VI crystal; in a separate one, electron barriers on ZnS, ZnTe and CdTe were nearly 0.4 eV too low"], "caution": "Some of these results are doubtful; see the notes after them.", "electron_barrier_eV": -0.02, "hole_barrier_eV": 1.43, "hse06_band_gap_eV": 1.41, "interface_energy_J_per_m2": -1.25, "interface_energy_with_no_reservoir_J_per_m2": -0.2, "values_are": "means over the cells", "cells_without_a_result": 0, "barrier_standard_error_eV": 0.1, "barrier_standard_error_is": "from the 0.14 eV by which such a contact's cells usually scatter", "chemical_potentials_against_the_elements_eV": {"Cd": -0.76, "Se": -0.76, "Y": -0.94, "Au": -0.94}, "cells": [{"contact_face": "(100)", "contact_strains_percent": [5.0, 1.0], "area_angstrom2": 81.8, "formula": "Au24Cd35Se42Y29", "electron_barrier_eV": -0.01, "hole_barrier_eV": 1.43, "interface_energy_J_per_m2": -1.29, "rough_electron_barrier_at_the_opposite_face_eV": -0.55, "k_mesh": [4, 4, 1], "largest_force_eV_per_angstrom": 0.051, "relaxation_settled": true, "thickest_mixed_layer_angstrom": 3.5, "contact_atoms": 53, "contact_atoms_over_3.6_angstrom_from_the_semiconductors": 28, "structure_from_the_learned_potential": {"lattice_angstrom": [[6.519, 3.764, 0.0], [-8.692, 7.528, 0.0], [-0.321, -1.819, 42.623]], "species": ["Au", "Au", "Au", "Au", "Au", "Au", "Y", "Y", "Y", "Y", "Y", "Y", "Se", "Se", "Se", "Se", "Se", "Se", "Cd", "Cd", "Cd", "Cd", "Cd", "Se", "Se", "Se", "Se", "Se", "Cd", "Cd", "Cd", "Cd", "Cd", "Se", "Se", "Se", "Se", "Se", "Cd", "Cd", "Cd", "Cd", "Cd", "Se", "Se", "Se", "Se", "Se", "Cd", "Cd", "Cd", "Cd", "Cd", "Se", "Se", "Se", "Se", "Se", "Cd", "Cd", "Cd", "Cd", "Cd", "Se", "Se", "Se", "Se", "Se", "Cd", "Cd", "Cd", "Cd", "Cd", "Se", "Se", "Se", "Se", "Se", "Cd", "Cd", "Cd", "Y", "Se", "Se", "Se", "Se", "Se", "Se", "Y", "Y", "Y", "Y", "Cd", "Cd", "Au", "Au", "Au", "Au", "Au", "Au", "Y", "Y", "Y", "Y", "Y", "Y", "Au", "Au", "Au", "Au", "Au", "Au", "Y", "Y", "Y", "Y", "Y", "Y", "Au", "Au", "Au", "Au", "Au", "Au", "Y", "Y", "Y", "Y", "Y", "Y"], "cartesian_positions_angstrom": [[0.222, 0.312, -15.251], [-1.376, 3.362, -15.251], [0.03, 8.438, -15.229], [-3.34, 6.557, -15.202], [3.715, 2.154, -15.216], [1.661, 5.352, -15.198], [4.214, 4.643, -13.206], [-2.651, 9.014, -13.17], [0.956, 2.747, -13.162], [-5.925, 7.139, -13.173], [-4.119, 4.009, -13.134], [-0.855, 5.88, -13.166], [3.496, 2.134, -11.996], [0.221, 0.232, -11.94], [-1.599, 3.393, -11.92], [-0.123, 8.361, -11.901], [1.704, 5.217, -11.901], [-3.417, 6.552, -11.886], [-4.28, 7.491, -9.332], [2.181, 3.846, -9.374], [-0.004, 7.599, -9.256], [-2.11, 3.746, -9.25], [-2.094, 11.35, -9.229], [2.265, 1.316, -8.478], [-4.299, 4.99, -8.44], [-2.185, 8.834, -8.445], [4.372, 5.002, -8.452], [0.01, 5.081, -8.445], [2.173, 1.255, -5.757], [-4.346, 5.018, -5.757], [-2.173, 8.782, -5.757], [4.346, 5.018, -5.757], [0.0, 5.018, -5.757], [-4.346, 7.528, -4.877], [-2.173, 3.764, -4.877], [0.0, 7.528, -4.877], [0.0, 0.0, -4.877], [2.173, 3.764, -4.877], [-4.346, 7.528, -2.212], [-2.173, 3.764, -2.212], [0.0, 7.528, -2.212], [0.0, 0.0, -2.212], [2.173, 3.764, -2.212], [2.173, 1.255, -1.332], [-4.346, 5.018, -1.332], [-2.173, 8.782, -1.332], [4.346, 5.018, -1.332], [0.0, 5.018, -1.332], [2.173, 1.255, 1.332], [-4.346, 5.018, 1.332], [-2.173, 8.782, 1.332], [4.346, 5.018, 1.332], [0.0, 5.018, 1.332], [-4.346, 7.528, 2.212], [-2.173, 3.764, 2.212], [0.0, 7.528, 2.212], [0.0, 0.0, 2.212], [2.173, 3.764, 2.212], [-4.346, 7.528, 4.877], [-2.173, 3.764, 4.877], [0.0, 7.528, 4.877], [0.0, 0.0, 4.877], [2.173, 3.764, 4.877], [2.173, 1.255, 5.757], [-4.346, 5.018, 5.757], [-2.173, 8.782, 5.757], [4.346, 5.018, 5.757], [0.0, 5.018, 5.757], [2.16, 1.378, 8.408], [-4.241, 4.833, 8.384], [-2.18, 8.868, 8.403], [4.301, 5.031, 8.369], [0.097, 4.896, 8.414], [-2.099, 3.712, 9.449], [-4.363, 7.47, 9.14], [-0.054, 7.496, 9.118], [2.241, 3.783, 9.519], [-2.176, 11.333, 9.49], [0.635, 7.34, 11.661], [-3.594, 2.269, 11.296], [-4.805, 7.362, 11.64], [-2.281, 11.173, 12.283], [-6.52, 5.893, 12.841], [-3.381, 8.757, 13.325], [1.32, 2.017, 13.41], [4.151, 4.886, 13.538], [-0.272, 5.828, 13.762], [-3.38, 4.552, 14.226], [-0.825, 3.274, 14.823], [-5.069, 10.099, 15.162], [-2.427, 6.946, 15.301], [2.022, 6.037, 15.267], [-6.213, 5.49, 15.627], [-7.819, 8.114, 15.8], [1.5, 3.609, 17.098], [-2.409, 9.56, 17.122], [-5.145, 7.832, 17.137], [-1.864, 1.479, 17.142], [-3.754, 4.789, 17.217], [-0.204, 6.651, 17.323], [2.287, 5.94, 18.85], [-6.188, 5.376, 18.768], [-7.957, 8.525, 18.753], [-1.114, 4.117, 18.604], [-2.849, 7.195, 18.892], [-4.718, 10.305, 18.796], [1.298, 3.474, 20.443], [-0.239, 6.576, 20.571], [-2.152, 9.866, 20.523], [-1.674, 1.576, 20.523], [-3.744, 4.716, 20.689], [-5.448, 7.785, 20.531], [2.203, 5.941, 22.336], [-6.214, 5.335, 22.321], [-7.927, 8.508, 22.31], [-1.116, 4.106, 22.232], [-2.889, 7.234, 22.317], [-4.713, 10.385, 22.266], [1.355, 3.495, 24.026], [-0.296, 6.56, 24.035], [-2.279, 9.775, 24.043], [-1.723, 1.576, 24.026], [-3.711, 4.743, 24.038], [-5.357, 7.844, 23.985], [2.198, 5.973, 25.85], [-6.19, 5.364, 25.836], [-7.926, 8.48, 25.833], [-1.129, 4.1, 25.808], [-2.867, 7.226, 25.82], [-4.768, 10.383, 25.795]]}, "structure_relaxed_in_r2scan": {"lattice_angstrom": [[6.519, 3.764, 0.0], [-8.692, 7.528, 0.0], [-0.324, -1.827, 42.525]], "species": ["Au", "Au", "Au", "Au", "Au", "Au", "Y", "Y", "Y", "Y", "Y", "Y", "Se", "Se", "Se", "Se", "Se", "Se", "Cd", "Cd", "Cd", "Cd", "Cd", "Se", "Se", "Se", "Se", "Se", "Cd", "Cd", "Cd", "Cd", "Cd", "Se", "Se", "Se", "Se", "Se", "Cd", "Cd", "Cd", "Cd", "Cd", "Se", "Se", "Se", "Se", "Se", "Cd", "Cd", "Cd", "Cd", "Cd", "Se", "Se", "Se", "Se", "Se", "Cd", "Cd", "Cd", "Cd", "Cd", "Se", "Se", "Se", "Se", "Se", "Cd", "Cd", "Cd", "Cd", "Cd", "Se", "Se", "Se", "Se", "Se", "Cd", "Cd", "Cd", "Y", "Se", "Se", "Se", "Se", "Se", "Se", "Y", "Y", "Y", "Y", "Cd", "Cd", "Au", "Au", "Au", "Au", "Au", "Au", "Y", "Y", "Y", "Y", "Y", "Y", "Au", "Au", "Au", "Au", "Au", "Au", "Y", "Y", "Y", "Y", "Y", "Y", "Au", "Au", "Au", "Au", "Au", "Au", "Y", "Y", "Y", "Y", "Y", "Y"], "cartesian_positions_angstrom": [[0.281, 0.367, -15.234], [-1.396, 3.342, -15.23], [0.009, 8.413, -15.21], [-3.282, 6.571, -15.201], [3.658, 2.096, -15.17], [1.682, 5.426, -15.155], [4.202, 4.629, -13.225], [-2.677, 9.003, -13.173], [0.945, 2.743, -13.184], [-5.94, 7.13, -13.195], [-4.134, 4.012, -13.158], [-0.881, 5.872, -13.189], [3.477, 2.134, -11.972], [0.215, 0.226, -11.945], [-1.62, 3.389, -11.915], [-0.138, 8.341, -11.896], [1.695, 5.201, -11.907], [-3.447, 6.558, -11.862], [-4.274, 7.499, -9.358], [2.204, 3.837, -9.434], [0.003, 7.603, -9.265], [-2.098, 3.749, -9.261], [-2.093, 11.355, -9.25], [2.272, 1.315, -8.454], [-4.288, 4.993, -8.414], [-2.18, 8.839, -8.419], [4.374, 5.002, -8.427], [0.032, 5.08, -8.426], [2.173, 1.255, -5.757], [-4.346, 5.018, -5.757], [-2.173, 8.782, -5.757], [4.346, 5.018, -5.757], [0.0, 5.018, -5.757], [-4.346, 7.528, -4.877], [-2.173, 3.764, -4.877], [0.0, 7.528, -4.877], [0.0, 0.0, -4.877], [2.173, 3.764, -4.877], [-4.346, 7.528, -2.212], [-2.173, 3.764, -2.212], [0.0, 7.528, -2.212], [0.0, 0.0, -2.212], [2.173, 3.764, -2.212], [2.173, 1.255, -1.332], [-4.346, 5.018, -1.332], [-2.173, 8.782, -1.332], [4.346, 5.018, -1.332], [0.0, 5.018, -1.332], [2.173, 1.255, 1.332], [-4.346, 5.018, 1.332], [-2.173, 8.782, 1.332], [4.346, 5.018, 1.332], [0.0, 5.018, 1.332], [-4.346, 7.528, 2.212], [-2.173, 3.764, 2.212], [0.0, 7.528, 2.212], [0.0, 0.0, 2.212], [2.173, 3.764, 2.212], [-4.346, 7.528, 4.877], [-2.173, 3.764, 4.877], [0.0, 7.528, 4.877], [0.0, 0.0, 4.877], [2.173, 3.764, 4.877], [2.173, 1.255, 5.757], [-4.346, 5.018, 5.757], [-2.173, 8.782, 5.757], [4.346, 5.018, 5.757], [0.0, 5.018, 5.757], [2.14, 1.359, 8.434], [-4.267, 4.831, 8.418], [-2.195, 8.858, 8.424], [4.3, 5.018, 8.387], [0.09, 4.912, 8.448], [-2.096, 3.704, 9.404], [-4.379, 7.466, 9.139], [-0.074, 7.501, 9.123], [2.242, 3.773, 9.495], [-2.19, 11.322, 9.484], [0.656, 7.365, 11.702], [-3.601, 2.27, 11.355], [-4.785, 7.386, 11.662], [-2.248, 11.182, 12.303], [-6.499, 5.916, 12.86], [-3.354, 8.762, 13.325], [1.34, 2.025, 13.408], [4.182, 4.86, 13.547], [-0.262, 5.852, 13.814], [-3.356, 4.542, 14.277], [-0.813, 3.276, 14.832], [-5.08, 10.07, 15.179], [-2.438, 6.961, 15.329], [2.033, 6.021, 15.317], [-6.216, 5.519, 15.664], [-7.804, 8.132, 15.837], [1.483, 3.627, 17.113], [-2.406, 9.588, 17.166], [-5.18, 7.832, 17.178], [-1.782, 1.494, 17.2], [-3.805, 4.807, 17.2], [-0.199, 6.687, 17.353], [2.292, 5.954, 18.856], [-6.199, 5.378, 18.797], [-7.948, 8.533, 18.8], [-1.118, 4.116, 18.615], [-2.856, 7.19, 18.883], [-4.728, 10.312, 18.795], [1.326, 3.52, 20.441], [-0.259, 6.532, 20.588], [-2.222, 9.824, 20.531], [-1.728, 1.517, 20.563], [-3.688, 4.743, 20.693], [-5.362, 7.794, 20.535], [2.202, 5.968, 22.327], [-6.199, 5.324, 22.296], [-7.94, 8.489, 22.295], [-1.114, 4.079, 22.217], [-2.877, 7.246, 22.325], [-4.737, 10.36, 22.277], [1.384, 3.509, 23.975], [-0.334, 6.527, 23.986], [-2.251, 9.808, 24.016], [-1.749, 1.52, 23.97], [-3.68, 4.788, 24.017], [-5.378, 7.797, 23.962], [2.196, 5.99, 25.798], [-6.18, 5.333, 25.785], [-7.93, 8.512, 25.787], [-1.127, 4.08, 25.758], [-2.876, 7.249, 25.8], [-4.756, 10.358, 25.766]]}}, {"contact_face": "(111)", "contact_strains_percent": [-1.0, -1.0], "area_angstrom2": 65.4, "formula": "Au18Cd28Se35Y22", "electron_barrier_eV": -0.03, "hole_barrier_eV": 1.44, "interface_energy_J_per_m2": -1.22, "rough_electron_barrier_at_the_opposite_face_eV": -0.43, "k_mesh": [4, 4, 1], "largest_force_eV_per_angstrom": 0.104, "relaxation_settled": true, "thickest_mixed_layer_angstrom": 2.1, "contact_atoms": 40, "contact_atoms_over_3.6_angstrom_from_the_semiconductors": 20, "structure_from_the_learned_potential": {"lattice_angstrom": [[8.692, 0.0, 0.0], [4.346, 7.528, 0.0], [-1.795, -0.414, 42.602]], "species": ["Au", "Au", "Au", "Y", "Y", "Y", "Au", "Au", "Au", "Se", "Y", "Y", "Se", "Y", "Se", "Y", "Se", "Se", "Cd", "Cd", "Cd", "Cd", "Se", "Se", "Se", "Se", "Cd", "Cd", "Cd", "Cd", "Se", "Se", "Se", "Se", "Cd", "Cd", "Cd", "Cd", "Se", "Se", "Se", "Se", "Cd", "Cd", "Cd", "Cd", "Se", "Se", "Se", "Se", "Cd", "Cd", "Cd", "Cd", "Se", "Se", "Se", "Se", "Cd", "Cd", "Cd", "Cd", "Se", "Se", "Se", "Se", "Cd", "Cd", "Cd", "Cd", "Se", "Se", "Y", "Y", "Se", "Se", "Y", "Se", "Se", "Au", "Au", "Au", "Y", "Y", "Y", "Au", "Au", "Au", "Y", "Y", "Y", "Au", "Au", "Au", "Y", "Y", "Y", "Au", "Au", "Au", "Y", "Y", "Y"], "cartesian_positions_angstrom": [[8.698, 0.616, -17.3], [8.776, 5.663, -16.276], [4.403, 3.168, -16.192], [2.578, 0.566, -15.739], [7.406, 2.831, -15.733], [11.866, 6.062, -15.393], [10.396, 3.493, -15.106], [6.121, 5.328, -14.899], [5.378, 0.687, -14.824], [8.776, 0.927, -14.159], [3.91, 3.128, -13.088], [9.025, 5.235, -13.113], [11.737, 5.797, -12.409], [5.74, 6.848, -12.318], [6.483, 3.996, -11.996], [7.049, 1.11, -11.902], [4.141, 0.325, -11.946], [10.005, 2.829, -11.77], [0.155, -0.055, -9.592], [2.141, 3.708, -9.394], [6.475, 3.903, -9.15], [4.304, 0.07, -9.108], [6.604, 1.291, -8.682], [8.717, 5.063, -8.454], [2.138, 1.259, -8.353], [4.235, 5.021, -8.444], [6.519, 1.255, -5.757], [8.692, 5.018, -5.757], [2.173, 1.255, -5.757], [4.346, 5.018, -5.757], [0.0, 0.0, -4.877], [2.173, 3.764, -4.877], [4.346, 0.0, -4.877], [6.519, 3.764, -4.877], [0.0, 0.0, -2.212], [2.173, 3.764, -2.212], [4.346, 0.0, -2.212], [6.519, 3.764, -2.212], [6.519, 1.255, -1.332], [8.692, 5.018, -1.332], [2.173, 1.255, -1.332], [4.346, 5.018, -1.332], [6.519, 1.255, 1.332], [8.692, 5.018, 1.332], [2.173, 1.255, 1.332], [4.346, 5.018, 1.332], [0.0, 0.0, 2.212], [2.173, 3.764, 2.212], [4.346, 0.0, 2.212], [6.519, 3.764, 2.212], [0.0, 0.0, 4.877], [2.173, 3.764, 4.877], [4.346, 0.0, 4.877], [6.519, 3.764, 4.877], [6.519, 1.255, 5.757], [8.692, 5.018, 5.757], [2.173, 1.255, 5.757], [4.346, 5.018, 5.757], [6.493, 1.31, 8.401], [8.633, 5.042, 8.419], [2.135, 1.28, 8.369], [4.449, 4.968, 8.42], [4.323, 7.505, 9.223], [4.291, 0.051, 9.256], [2.192, 3.789, 9.238], [6.589, 3.737, 9.539], [8.062, 2.885, 11.772], [2.614, 2.994, 11.725], [3.968, 0.421, 11.894], [8.299, 0.079, 11.846], [10.424, 6.25, 12.332], [6.134, 6.669, 13.018], [1.815, 1.66, 14.481], [10.488, 5.903, 15.009], [8.579, 3.716, 15.204], [3.825, 3.944, 15.349], [6.326, 5.419, 15.547], [3.936, 0.122, 15.575], [8.235, 0.158, 15.847], [5.167, 2.962, 17.624], [1.511, 0.158, 17.724], [9.56, 4.92, 17.749], [8.087, 2.335, 17.88], [3.725, 5.442, 18.234], [4.288, 0.192, 18.375], [6.815, 5.158, 18.838], [2.453, 2.668, 19.259], [6.953, 0.227, 19.744], [5.524, 2.884, 20.456], [9.602, 5.04, 20.566], [1.219, 0.171, 20.545], [4.088, 0.182, 21.576], [8.32, 2.598, 21.658], [3.958, 5.28, 21.451], [6.83, 5.238, 22.747], [6.892, 0.161, 22.566], [2.642, 2.683, 22.503], [5.514, 2.595, 23.696], [9.837, 5.321, 23.679], [1.001, 0.227, 23.716], [3.819, 0.186, 24.811], [8.526, 2.898, 24.671], [4.009, 5.0, 24.776]]}, "structure_relaxed_in_r2scan": {"lattice_angstrom": [[8.692, 0.0, 0.0], [4.346, 7.528, 0.0], [-1.762, -0.406, 42.592]], "species": ["Au", "Au", "Au", "Y", "Y", "Y", "Au", "Au", "Au", "Se", "Y", "Y", "Se", "Y", "Se", "Y", "Se", "Se", "Cd", "Cd", "Cd", "Cd", "Se", "Se", "Se", "Se", "Cd", "Cd", "Cd", "Cd", "Se", "Se", "Se", "Se", "Cd", "Cd", "Cd", "Cd", "Se", "Se", "Se", "Se", "Cd", "Cd", "Cd", "Cd", "Se", "Se", "Se", "Se", "Cd", "Cd", "Cd", "Cd", "Se", "Se", "Se", "Se", "Cd", "Cd", "Cd", "Cd", "Se", "Se", "Se", "Se", "Cd", "Cd", "Cd", "Cd", "Se", "Se", "Y", "Y", "Se", "Se", "Y", "Se", "Se", "Au", "Au", "Au", "Y", "Y", "Y", "Au", "Au", "Au", "Y", "Y", "Y", "Au", "Au", "Au", "Y", "Y", "Y", "Au", "Au", "Au", "Y", "Y", "Y"], "cartesian_positions_angstrom": [[8.686, 0.604, -17.274], [8.778, 5.641, -16.237], [4.367, 3.139, -16.174], [2.602, 0.512, -15.798], [7.366, 2.794, -15.72], [11.861, 6.073, -15.436], [10.397, 3.504, -15.102], [6.102, 5.301, -14.901], [5.408, 0.672, -14.801], [8.946, 0.964, -14.185], [3.935, 3.156, -13.14], [9.073, 5.261, -13.127], [11.784, 5.8, -12.488], [5.762, 6.836, -12.299], [6.513, 3.99, -12.002], [7.055, 1.073, -12.112], [4.159, 0.328, -11.907], [10.077, 2.883, -11.728], [0.035, 0.024, -9.632], [2.135, 3.705, -9.342], [6.453, 3.885, -9.166], [4.286, 0.099, -9.118], [6.552, 1.31, -8.53], [8.691, 5.075, -8.433], [2.092, 1.238, -8.329], [4.229, 5.056, -8.431], [6.519, 1.255, -5.757], [8.692, 5.018, -5.757], [2.173, 1.255, -5.757], [4.346, 5.018, -5.757], [0.0, 0.0, -4.877], [2.173, 3.764, -4.877], [4.346, 0.0, -4.877], [6.519, 3.764, -4.877], [0.0, 0.0, -2.212], [2.173, 3.764, -2.212], [4.346, 0.0, -2.212], [6.519, 3.764, -2.212], [6.519, 1.255, -1.332], [8.692, 5.018, -1.332], [2.173, 1.255, -1.332], [4.346, 5.018, -1.332], [6.519, 1.255, 1.332], [8.692, 5.018, 1.332], [2.173, 1.255, 1.332], [4.346, 5.018, 1.332], [0.0, 0.0, 2.212], [2.173, 3.764, 2.212], [4.346, 0.0, 2.212], [6.519, 3.764, 2.212], [0.0, 0.0, 4.877], [2.173, 3.764, 4.877], [4.346, 0.0, 4.877], [6.519, 3.764, 4.877], [6.519, 1.255, 5.757], [8.692, 5.018, 5.757], [2.173, 1.255, 5.757], [4.346, 5.018, 5.757], [6.486, 1.335, 8.427], [8.635, 5.055, 8.447], [2.132, 1.301, 8.39], [4.456, 4.975, 8.442], [4.318, 7.521, 9.208], [4.287, 0.072, 9.263], [2.198, 3.804, 9.236], [6.595, 3.754, 9.553], [8.158, 2.847, 11.798], [2.616, 3.061, 11.787], [3.924, 0.408, 11.936], [8.276, -0.012, 11.855], [10.384, 6.212, 12.301], [6.124, 6.647, 13.009], [1.833, 1.648, 14.56], [10.514, 5.881, 15.018], [8.586, 3.724, 15.182], [3.859, 3.93, 15.306], [6.336, 5.424, 15.605], [3.96, 0.108, 15.559], [8.229, 0.166, 15.829], [5.152, 2.977, 17.648], [1.491, 0.186, 17.711], [9.523, 4.956, 17.734], [8.067, 2.365, 17.867], [3.699, 5.436, 18.229], [4.259, 0.202, 18.383], [6.798, 5.17, 18.808], [2.418, 2.668, 19.242], [6.95, 0.231, 19.73], [5.545, 2.877, 20.464], [9.59, 5.054, 20.548], [1.204, 0.154, 20.522], [4.075, 0.135, 21.567], [8.34, 2.605, 21.679], [3.943, 5.269, 21.38], [6.821, 5.249, 22.72], [6.9, 0.146, 22.568], [2.657, 2.684, 22.461], [5.512, 2.572, 23.716], [9.824, 5.33, 23.627], [1.02, 0.262, 23.664], [3.802, 0.182, 24.789], [8.523, 2.9, 24.656], [4.011, 4.958, 24.759]]}}], "notes_on_the_results": {"notes": ["in cells 1 and 2 the two interfaces together are rich in the semiconductor's anions, as the search could choose among a face's endings and add atoms; a real contact with fewer to draw on could have another barrier", "at electron barriers under 0.16 eV the Fermi level is inside r²SCAN's own conduction band, whose electrons may hold the barrier up", "in all of its cells the two crystals have mixed, so the interface isn't abrupt: the barrier there is that of the mixed layer found, and not of the contact's own crystal and face, and the interface energy includes the heat of that reaction, as far as this thin cell and short search let it go", "the search could add or remove atoms at the chemical potentials given, as if from a reservoir, and the interface energy includes what that gained; had the two crystals been their only source, with pure elements left over, the same cells would give −0.20 J/m², or less if those elements reacted in turn", "the calculated gap is 0.2 to 0.4 eV narrower than the measured one"]}, "run_times": ["structure search with the learned potential PET-MAD, 2 runs (103 to 130 atoms): 530 to 632 s each on 16 vCPUs (AMD EPYC).", "r²SCAN relaxation in our DFT code, 2 runs (103 to 130 atoms): 121 to 175 s each on 16 vCPUs (AMD EPYC).", "r²SCAN single point in our DFT code (130 atoms): 1,003 s on 60 vCPUs (Intel Xeon).", "r²SCAN single point in our DFT code (103 atoms): 230 s on 16 vCPUs (AMD EPYC)."]}